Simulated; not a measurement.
{"formula": "YbPO4", "space_group": "I4_1/amd", "property": "relaxed structure and ground state", "method": {"name": "RPBE", "program": "dft", "in_general": "The crystal is relaxed with density functional theory in a plane-wave PAW code, using RPBE, a GGA functional, with spin. DFT starts from a learned potential's guess (PET-MAD or PET-OMat) where that lies near the starting structure, and from the starting structure too where the guess goes far. A few collinear magnetic orders are tried wherever a moment survives, and the relaxation keeps the starting symmetry unless such an order lowers it. All this is at 0 K, for perfectly ordered crystals, without zero-point energy, spin–orbit coupling, a Hubbard U or long-range dispersion forces.", "caveats": ["The ground state's runs didn't search the filling of the open d or f shell, so a state of lower energy, perhaps with a gap, may have been missed."]}, "notes": ["Yb's 4f electrons are in the valence. Functionals often place such levels poorly, and we haven't tested RPBE on them."], "structure": {"origin_choice": 2, "cell": {"a": 7.045, "c": 6.091}, "sites": [["Yb", "4a", 0, 0.75, 0.125], ["P", "4b", 0, 0.25, 0.375], ["O", "16h", 0, 0.0769, 0.2146]], "relaxed_in": "RPBE", "starting_structure": "a measured one from the Crystallography Open Database", "before_relaxation": {"space_group": "I4_1/amd", "origin_choice": 2, "cell": {"a": 6.809, "c": 5.964}, "sites": [["Yb", "4a", 0, 0.75, 0.125], ["P", "4b", 0, 0.25, 0.375], ["O", "16h", 0, 0.074, 0.215]]}}, "values": {"volume_Å3_per_atom": 12.6, "density_g_per_cm3": 5.89, "formation_energy_eV_per_atom": -2.511, "band_gap_eV": 0.0, "magnetic_order": "ferromagnetic", "net_spin_moment_μB_per_formula_unit": 1.0, "largest_atomic_spin_moment_μB": 0.78}, "measured": ["Measured at an unlisted temperature: a = 6.809 Å and c = 5.964 Å (Ni et al., American Mineralogist 80, 21, 1995; COD 9001660). The relaxed volume is 9.3% larger. In the measured cell, the relaxed fractional coordinates put every atom within 0.02 Å of its measured place."], "notes_on_the_results": {"notes": ["Relaxed YbPO₄: space group I4_1/amd, 12 atoms in the primitive cell, 12.60 Å³ per atom, 5.89 g/cm³", "Neighbours: Yb has 8 O (4 at 2.37 and 4 at 2.40 Å) [distorted YbO₈ triangular dodecahedron]. P has 4 O at 1.56 Å. O has 1 P at 1.56 Å and 2 Yb at 2.37 and 2.40 Å. The shortest Yb–Yb distance is 3.84 Å.", "Formation energy: −2.511 eV per atom, from fcc Yb (space group Fm-3m), black P (space group Cmce; measured enthalpies start from red P or else from white P, which lies higher) and O₂ molecules.", "Magnetism: ferromagnetic, with a net moment of 1.00 μB per formula unit (μ₀M = 0.154 T). The moments within atomic spheres, whose radii are about 0.4 of each atom's shortest bond and so grow with it, are Yb 0.78, O 0.04 μB.", "This is the lowest state found from 13 collinear starts. On the structure relaxed from parallel spins, rougher runs with fewer k-points give the states these energies in meV per Yb, by the share of Yb–Yb pairs that are opposed: parallel, 0; 1/4 at 3.84 Å, 1/4 at 5.77 Å and half at 5.84 Å, +10.7; 1/4 at 3.84 Å, 3/4 at 5.77 Å and half at 5.84 Å, +19.6; half at 3.84 Å, half at 5.77 Å and all at 5.84 Å, +21; all at 3.84 Å, all at 5.77 Å and none at 5.84 Å, +48. An order that turns over less often, as with two layers up and two down, or unevenly, as with one spin in four, lies closer to parallel spins, at +10.7 meV per Yb in the rougher runs, but isn't counted as the best other state. The list leaves out further states, from +21 up.", "Band gap (RPBE): none, so it is a metal. The density of states at the Fermi level, averaged over about 0.1 eV, is 1.38 per eV per atom. Its spin polarisation is 100%, in favour of the minority spin. It is a half-metal: the majority spin has a gap of 5.82 eV, with the Fermi level 0.32 eV above the gap's lower edge."]}, "run_times": {"this_calculation": ["RPBE single point, 13 runs: from 2 s (12 atoms, 5×5×5 k-mesh, light settings) to 60 s (12 atoms, 5×5×5 k-mesh, spin-polarised, light settings) on 4 vCPUs (AMD EPYC), summing to 4.5 min.", "RPBE single point, 5 runs (spin-polarised, light settings): from 10 s (24 atoms, 64 k-points) to 2.4 min (48 atoms, 32 k-points) on 16 vCPUs (AMD EPYC), summing to 3.5 min.", "RPBE relaxation, 2 runs (12 atoms, 256 k-points, spin-polarised): 46 s (7 steps) and 54 s (9 steps) on 16 vCPUs.", "RPBE single point with band energies (12 atoms, 576 k-points, bands at 146 k-points, spin-polarised): 24 s on 16 vCPUs (AMD EPYC).", "RPBE single point with band energies (12 atoms, 576 k-points, bands at 3 k-points, spin-polarised): 20 s on 4 vCPUs (AMD EPYC).", "Together these used 1.8 vCPU-hours."]}}